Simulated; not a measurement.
{"film": "amorphous In–W–Zn oxide (In:W:Zn = 3:1:2)", "defect": "a proton", "series": "Protons in whole cells of amorphous oxides, from film to film", "method": "Plane-wave PAW DFT in our DFT code, at the one k-point (¼, ¼, ¼) and at the film's own fixed lattice. r²SCAN found the structures, with the middle of a smooth cutoff at 330 eV in the searches and then at 540 eV. HSE06, DD-PBE0 and HISS are single points at those structures, at 510 eV. DD-PBE0 has 1/ε∞ = 0.254 of exact exchange, by the film's calculated ε∞, and HISS is a double range-separated hybrid. An even number of electrons was relaxed without spin, and then tested for a lower magnetic state in r²SCAN, but in the hybrids' single points only where W has about a fifth or more of r²SCAN's highest filled level. \"HSE06, relaxed\" has each structure converged again in HSE06. The search alone was at the k-point (½, ½, ½). A site is named by the metals about its O in the perfect film. The proton was relaxed from three starts on every O, and from more on the lower ones, with no anneal of the film. The hydride was relaxed in holes throughout the cell, and again about the lowest. No search was made for single electrons on one or two W ions, which r²SCAN may not hold. A minimum or a hop wasn't kept if its atoms that move over 0.5 Å are 20 or more, and form a chain across the cell, and so join their own images. A glass can relax for good when it's disturbed. So at low or limiting minima the defect was undone and the film relaxed, and any gain of over 0.05 eV was added back there, and at each minimum that is nearer to that film than to the first. That test can miss a gain, so a low site may still owe some of its depth to one. It can also find a gain that a form hadn't taken, which puts that form too high. At −1, H was also searched throughout the cell as a hydroxyl beside two electrons that metals trap, mostly by drawing two metals together as the O between them made way, or by making room for a lone pair on any Sn, Sb or Ge. That search was at (¼, ¼, ¼), and passed over any form whose undoing left the glass itself lower. Each such form has its own correction for images. It had no hops, so how fast it arises is unknown. Hops between those minima were then tried in rounds, the likeliest to carry the flow first, by nudged elastic bands or from guessed saddles, and each saddle was converged and relaxed down both sides. It gets the lesser of their gains, and lies no lower than either. A converged elastic band also joins its own ends, at its top, and a low one that failed to was run longer, with twice the images. A band can step over a narrow saddle or a gain, or pass through a minimum or a hop that spans the cell, and so may join its ends too low. The search paired only minima whose O lie within 3.5 Å in the perfect film, and tried at most two hops between two O. But the film can shift two O together, so a last stage also allowed pairs whose O lie further apart, and any hop that was guessed to be low. It tried those that were likely to lower the way across, in up to six rounds. The long-range barrier is the top of the lowest way that was found from a site to its own periodic image, over the cell's lowest site, without the zero-point energy. The diffusivity D is that of one defect in equilibrium on the whole periodic network, as the mean of three axes. The search aims at the lowest way in any direction, so D is often that of one channel, which repeats from cell to cell. Rates are from harmonic transition-state theory with quantum modes and no thermal expansion, times Skodje and Truhlar's tunnelling factor for a parabolic barrier. A prefactor is one saddle's rate divided by exp(−barrier/kT), so it includes the zero-point energy, which the barrier leaves out. Every method's rate has r²SCAN's prefactor, in which any other mode within 15 cm⁻¹ of zero counts as 15. The modes are the whole cell's, at the search's settings. A site's share of the time includes its vibrations' free energy, and a rate from the lowest site counts only for that site's share. Only the sites and saddles that matter most were converged at 540 eV, and have their own hybrids and modes. The rest keep the search's energies, moved as those moved on average, though a hybrid can reorder them by a few tenths of an eV. A step's free energy is never taken as lower than that of either end. Where unconverged minima more than halved D in that way, the weightiest were converged too. A missed hop would make D too low, and a missed deeper site too high. A real film also has rarer and deeper sites than one cell, and other defects that trap, so fewer defects should move more slowly there. A formation energy has the Fermi level at the same method's conduction edge, with the atoms at rest, counts O from ½O₂ and H from ½H₂, and has Kumagai and Oba's correction for a charge's images, as the mean over the cell's converged structures at that charge. The level is the Fermi level at which the lowest forms that were found at the two charges tie, wherever they lie in the cell. It's counted from that edge, so one in the gap is negative. D at the edge is for the Fermi level at the conduction edge, if the proton freely becomes the cell's lowest hydride or, where that was searched, its lowest hydroxyl beside two trapped electrons, which are assumed not to move. It counts H's own three modes in each. A hydride can in fact hop, which may raise it by several decades where the (+1/−1) level is in the gap, while a lower form at −1 would lower it. A metal counts as bonded to O and to H within 2.65 and 2.45 Å for In, 2.55 and 2.25 Å for W and 2.5 and 2.25 Å for Zn. A bond to O is broken or made if it passes that by 0.15 Å on both sides.", "film's_making": "The film is modelled by 6 cubic and periodic cells of 155 atoms, with no surface and no hydrogen of their own. They're fully oxidised (In at +3, W at +6, Zn at +2), so no cation dopes them, and they have no carriers. A learned potential cooled each from a melt, at 30 K/ps from 1,900 to 700 K, at no pressure. Its cations began mixed at random, and cells so small can't show whether they would separate. r²SCAN relaxed the cells to zero pressure, though a cube keeps a shear stress, mostly of 1 to 2 GPa, and aged them: it put a vacancy (neutral, and +2) or a proton at each O, or a hydride beside each metal atom, relaxed, undid that and relaxed again, and kept forms that were over 0.04 eV lower with no O–O or metal–metal bond. A wider search can still find lower ones. A sputtered or ALD film isn't made so, and its structure may differ.", "known_errors": "The following tests are of the same methods in amorphous In–Ga–Zn oxides, and not in this film. In six cells of different compositions, r²SCAN's search went on with more starts at every O and about 70% more hops, but within its limits on which minima it pairs. That moved the barrier by at most 0.04 eV (3%), and D at 300 °C by at most 0.4 of a decade. An anneal by a learned potential, of 32 ps at up to 900 K, then led to a deeper site in two, by 0.12 and 0.18 eV (9 and 15% of the barrier, and about a decade in D), or in all six, by up to 0.5, if changes that span the cell count. In 14 cells the lowest site and the two weightiest saddles were converged again in a cell eight times as large, in r²SCAN at the lower cutoff and with no new search. The heights of 27 saddles moved by 0.12 eV (root mean square; 9% of the mean barrier), and by up to 0.3, while 1 didn't converge. None of those cells was of lowered density. Some of a site's depth in a hybrid may be a gain of the film's that r²SCAN lacks. The remaining tests were of single hops in such films. At the full cutoff and with opposite finite differences, 12 hops' r²SCAN prefactors moved by 0.08 of a decade (root mean square; 20%), but the harmonic approximation itself wasn't tested. At the same structures, 31 r²SCAN barriers differed in VASP by 0.05 eV (root mean square; 6%). Against the RPA at the same structures, 36 barriers of defects with H were on average 12% lower in r²SCAN, and 7 to 8% in HSE06 and DD-PBE0, while HISS's scattered by 12%. For 24 of bare vacancies, the root mean square difference was 5% in HSE06 and DD-PBE0, 10% in r²SCAN and 14% in HISS.", "lab_check": "Nothing that this method gives for defects in this film has been checked against measurements. Against six measured amorphous oxides with Sn or Mg, HSE06's gaps were on average 31% too narrow, and HISS's and DD-PBE0's 12 and 15% off (root mean squares). What follows is of the same method in oxides of In, Ga and Zn alone. For H⁺ in crystalline In₂O₃, HSE06's diffusivity at 450 °C was 6 times the measured one, within our bar of 30 times, but its activation energy was 44% (0.21 eV) too high, which misses our bar of 25%. In amorphous InGaZnO₄, HSE06's diffusivity (a geometric mean of eight cells) was off from four measured ones by a factor of 12 (from the logarithms' root mean square), within the bar of 30, being about 12 times too low at 100 °C and 19 times too high at 400. Its activation energy was 54% (0.44 eV) over the slope through those four, which misses the bar of 25%, and the other methods' were 46 to 68% over. The search was widened after the first comparison, in which HSE06 had a factor of 14 and 61%. The four are from one study, by way of a later paper's figure, of films rich in H whose ratio we took to be 1:1:1, and don't lie on one line: deuterium's slope up to 200 °C is 0.89 eV, and H's from 300 °C is 1.29. In crystalline ZnO, where we set no bar as measured slopes disagree, HSE06's diffusivity at 300 °C was about 85 times two measured ones, which traps may lower. Models of films' anneals and transistors' drift that were built on like calculations have missed their tests against measurements.", "cell": {"name": "cell 1", "atoms": "In30 W10 Zn20 O95", "side_Å": 12.83, "film's_density_g/cm³": 6.67, "defects_per_cm³": "5e+20"}, "search": "426 relaxations and 360 tried hops gave 276 minima and 266 saddles that were kept. Of those, 7 sites and 9 tops were converged at 540 eV and kept, which in r²SCAN at 300 °C have 85% of the defect's time and 85% of the resistance. The main ones are given.", "lowest_sites": [{"site": "O 72 (In2W)", "hydrogen": [{"nearest_O_Å": 0.968, "next_O_Å": 2.11, "between_those_O_Å": 2.76, "nearest_O's_metals": "In at 2.22 Å (5 O), In at 2.32 Å (5 O), W at 2.32 Å (6 O)", "Bader_charge_e": 0.6}], "film's_change": {"furthest_move": "O by 0.27 Å", "bonds_made": "1 In–O"}, "over_the_lowest_eV": {"r²SCAN": 0.0, "HSE06": 0.0, "DD-PBE0": 0.0, "HISS": 0.0, "HSE06, relaxed": 0.0}, "share_of_the_defect's_time_in_r²SCAN": {"100 °C": "39%", "400 °C": "13%"}}, {"site": "O 81 (In2Zn2)", "hydrogen": [{"nearest_O_Å": 1.023, "next_O_Å": 1.49, "between_those_O_Å": 2.51, "nearest_O's_metals": "In at 2.12 Å (5 O), In at 2.14 Å (6 O)", "Bader_charge_e": 0.62}], "film's_change": {"furthest_move": "Zn by 0.76 Å", "move_over_0.5_Å": "1 Zn, 1 In and 1 O", "bonds_broken": "2 Zn–O", "bonds_made": "1 In–O and 1 Zn–O"}, "over_the_lowest_eV": {"r²SCAN": 0.05, "HSE06": 0.05, "DD-PBE0": 0.06, "HISS": 0.06, "HSE06, relaxed": 0.06}, "share_of_the_defect's_time_in_r²SCAN": {"100 °C": "28%", "400 °C": "9%"}}, {"site": "O 81 (In2Zn2)", "hydrogen": [{"nearest_O_Å": 0.977, "next_O_Å": 1.96, "between_those_O_Å": 2.81, "nearest_O's_metals": "In at 2.10 Å (5 O), In at 2.18 Å (6 O)", "Bader_charge_e": 0.6}], "film's_change": {"furthest_move": "In by 0.58 Å", "move_over_0.5_Å": "1 In and 1 Zn", "bonds_broken": "2 Zn–O", "bonds_made": "1 In–O and 1 Zn–O"}, "over_the_lowest_eV": {"r²SCAN": 0.12, "HSE06": 0.11, "DD-PBE0": 0.11, "HISS": 0.05, "HSE06, relaxed": 0.11}, "share_of_the_defect's_time_in_r²SCAN": {"100 °C": "17%", "400 °C": "25%"}}], "lowest_way_across_in_r²SCAN": {"steps": 13, "sites": "O 145 (WZn), O 146 (InZn2), O 135 (In2W), O 121 (In3), O 76 (In3), O 119 (In2Zn2), O 145 (WZn)"}, "limiting_steps": [{"step": "the proton moves to another O", "top": "a saddle", "sites": ["In2Zn2", "WZn"], "H_moves_Å": 0.48, "film's_change": {"furthest_move": "O by 0.77 Å", "move_over_0.5_Å": "4 O and 1 Zn", "bonds_broken": "1 In–O and 1 Zn–O", "bonds_made": "3 Zn–O"}, "hydrogen": [{"nearest_O_Å": 1.119, "next_O_Å": 1.35, "between_those_O_Å": 2.47, "nearest_O's_metals": "W at 1.91 Å (6 O), Zn at 2.04 Å (5 O)", "Bader_charge_e": 0.62}], "atoms_within_3.5_Å_of_the_moving_H_xyz": "H 0.00 0.00 0.00; O 0.39 0.98 -0.37; O -0.41 -1.19 0.49; Zn 1.24 -0.17 1.99; O -0.34 1.15 2.16; W -0.68 2.35 0.43; In 1.10 -2.19 -0.62; O 2.32 -0.85 0.54; Zn 2.27 0.54 -1.02; O -2.24 1.26 0.13; In -2.48 -0.91 0.24; O 1.75 -0.99 -2.26; Zn -0.75 -1.92 2.53; O -0.29 0.76 -3.23", "imaginary_wavenumber_cm⁻¹": 408, "over_the_lowest_site_eV": {"r²SCAN": 1.16, "HSE06": 1.19, "DD-PBE0": 1.2, "HISS": 1.31, "HSE06, relaxed": 1.19}, "prefactor_from_r²SCAN's_lowest_site_THz": {"100 °C": 760.0, "200 °C": 360.0, "300 °C": 230.0, "400 °C": 160.0}, "share_of_the_network's_resistance_in_r²SCAN": {"100 °C": "16%", "400 °C": "22%"}, "sets_the_barrier_in": ["r²SCAN"]}, {"step": "the proton turns on its O", "top": "a shallow minimum, from which the path falls with no saddle", "sites": ["WZn"], "H_moves_Å": 1.98, "film's_change": {"furthest_move": "O by 0.76 Å", "move_over_0.5_Å": "4 O", "bonds_broken": "1 In–O", "bonds_made": "3 In–O"}, "hydrogen": [{"nearest_O_Å": 1.0, "next_O_Å": 1.71, "between_those_O_Å": 2.69, "nearest_O's_metals": "W at 1.98 Å (6 O), Zn at 2.03 Å (5 O)", "Bader_charge_e": 0.61}], "atoms_within_3.5_Å_of_the_moving_H_xyz": "H 0.00 0.00 0.00; O 0.38 0.89 -0.24; O -0.48 -1.47 0.74; Zn 1.10 -0.38 2.11; Zn 2.23 0.35 -0.87; W -0.81 2.21 0.62; O -2.26 1.05 0.23; O -0.43 0.98 2.32; O 2.26 -1.03 0.69; In 1.02 -2.38 -0.44; In -2.52 -1.12 0.42; O 1.68 -1.18 -2.09; O -0.37 0.56 -3.06", "over_the_lowest_site_eV": {"r²SCAN": 1.13, "HSE06": 1.13, "DD-PBE0": 1.14, "HISS": 1.22, "HSE06, relaxed": 1.13}, "share_of_the_network's_resistance_in_r²SCAN": {"100 °C": "16%", "400 °C": "22%"}}, {"step": "the proton moves to another O, with its O–H bond whole at the top", "top": "a saddle", "sites": ["In2Zn2", "InZn2"], "H_moves_Å": 2.68, "film's_change": {"furthest_move": "Zn by 0.77 Å", "move_over_0.5_Å": "1 Zn", "bonds_broken": "1 Zn–O", "bonds_made": "1 Zn–O"}, "hydrogen": [{"nearest_O_Å": 0.962, "next_O_Å": 2.42, "between_those_O_Å": 2.86, "nearest_O's_metals": "Zn at 1.92 Å (4 O), In at 2.12 Å (6 O)", "Bader_charge_e": 0.53}], "atoms_within_3.5_Å_of_the_moving_H_xyz": "H 0.00 0.00 0.00; O -0.01 0.90 0.33; Zn 0.70 -2.05 0.12; Zn -1.66 0.99 1.32; O 2.18 -0.92 0.48; O -0.37 -1.94 -1.43; In 0.50 2.06 -1.37; O -2.75 -0.07 -0.02; O -0.68 0.72 -2.83; O 2.03 0.53 -2.17; In -2.39 -1.24 -1.71; O 0.38 -2.57 1.92; O 0.71 0.20 3.20; In 0.73 -0.87 -3.09; Zn 3.24 0.18 -0.69; O 1.51 3.12 0.43", "imaginary_wavenumber_cm⁻¹": 308, "over_the_lowest_site_eV": {"r²SCAN": 1.11, "HSE06": 1.09, "DD-PBE0": 1.1, "HISS": 1.12, "HSE06, relaxed": 1.1}, "prefactor_from_r²SCAN's_lowest_site_THz": {"100 °C": 79.0, "200 °C": 72.0, "300 °C": 69.0, "400 °C": 67.0}, "share_of_the_network's_resistance_in_r²SCAN": {"100 °C": "21%", "400 °C": "4%"}, "sets_the_barrier_in": ["HSE06", "DD-PBE0", "HISS", "HSE06, relaxed"]}], "long-range_barrier_eV": {"r²SCAN": 1.16, "HSE06": 1.09, "DD-PBE0": 1.1, "HISS": 1.12, "HSE06, relaxed": 1.1}, "its_range_across_methods": {"eV": 0.07, "percent_of_their_mean": 6}, "that_barrier_plus_the_lowest_site's_formation_energy_eV": {"r²SCAN": 0.43, "HSE06": 0.58, "DD-PBE0": 0.93, "HISS": 0.94, "HSE06, relaxed": 0.61}, "level_(+1/−1)_between_the_lowest_forms,_with_H⁻_alone_at_−1,_from_the_conduction_edge_eV": {"r²SCAN": 0.51, "HSE06": 0.34, "DD-PBE0": -0.01, "HISS": -0.09, "HSE06, relaxed": 0.31}, "that_level_with_the_lower_of_H⁻_and_a_hydroxyl_beside_two_trapped_electrons_eV": {"r²SCAN": 0.22, "HSE06": 0.03, "DD-PBE0": -0.31, "HISS": -0.19, "HSE06, relaxed": 0.0}, "methods_agree_on_that_one's_sign": false, "diffusivity": {"100 °C": {"log10_of_D_in_cm²/s": {"r²SCAN": -15.8, "HSE06": -15.5, "HISS": -16.2, "HSE06, relaxed": -15.5}, "range_in_decades": 0.7, "log10_of_D_at_the_edge": {"r²SCAN": -15.8, "HSE06": -15.5, "DD-PBE0": -23.6, "HSE06, relaxed": -15.7}, "proton's_over_deuteron's_in_r²SCAN": 1.6}, "200 °C": {"log10_of_D_in_cm²/s": {"r²SCAN": -12.9, "HSE06": -12.6, "DD-PBE0": -12.7, "HISS": -13.2, "HSE06, relaxed": -12.6}, "range_in_decades": 0.6, "log10_of_D_at_the_edge": {"r²SCAN": -12.9, "HSE06": -12.6, "DD-PBE0": -18.7, "HSE06, relaxed": -12.7}, "proton's_over_deuteron's_in_r²SCAN": 1.6}, "300 °C": {"log10_of_D_in_cm²/s": {"r²SCAN": -11.0, "HSE06": -10.7, "HISS": -11.3, "HSE06, relaxed": -10.7}, "range_in_decades": 0.5, "log10_of_D_at_the_edge": {"r²SCAN": -11.0}, "proton's_over_deuteron's_in_r²SCAN": 1.6}, "400 °C": {"log10_of_D_in_cm²/s": {"r²SCAN": -9.7, "HSE06": -9.5, "DD-PBE0": -9.6, "HISS": -9.9, "HSE06, relaxed": -9.5}, "range_in_decades": 0.4, "log10_of_D_at_the_edge": {"r²SCAN": -9.7, "HSE06": -9.5, "DD-PBE0": -13.4, "HSE06, relaxed": -9.6}, "proton's_over_deuteron's_in_r²SCAN": 1.7}}, "Arrhenius_fit_of_D": {"activation_energy_eV": {"r²SCAN": 1.01, "HSE06": 1.0, "DD-PBE0": 1.01, "HISS": 1.05, "HSE06, relaxed": 1.0}, "log10_of_D0_in_cm²/s": {"r²SCAN": -2.1, "HSE06": -2.0, "DD-PBE0": -2.0, "HISS": -2.0, "HSE06, relaxed": -1.9}}, "notes": ["The defect was undone at 53 minima of charge +1, and the film gained under 0.05 eV at each."], "run_times": ["rough r²SCAN relaxations of a search, in our DFT code, 59 runs (155 atoms): 44 to 525 s each on 4 vCPUs (AMD EPYC, Intel Xeon).", "rough r²SCAN searches for saddles, from guesses or nudged elastic bands, with their descents, in our DFT code, 354 runs (156 atoms): 75 to 3,342 s each on 4 vCPUs (AMD EPYC, Intel Xeon).", "rough r²SCAN nudged elastic bands with twice the images, and their saddles and descents, in our DFT code, 2 runs (156 atoms): 581 to 2,281 s each on 8 vCPUs (AMD EPYC, Intel Xeon).", "r²SCAN relaxation and single point, in our DFT code, 9 runs (156 atoms): 230 to 992 s each on 8 vCPUs (AMD EPYC, Intel Xeon).", "single points in HSE06, DD-PBE0, HISS, with the search for lower states, in our DFT code, 16 runs (156 atoms): 45 to 79 s each on one H100.", "HSE06 relaxation and single point, in our DFT code, 9 runs (156 atoms): 24 to 47 s each on one H100.", "the whole cell's rough r²SCAN force constants, by finite differences, in our DFT code, 14 runs (156 atoms): 110 to 151 s each on one H100.", "r²SCAN saddle search and single point, in our DFT code, 7 runs (156 atoms): 309 to 1,120 s each on 8 vCPUs (AMD EPYC, Intel Xeon).", "HSE06 saddle search and single point, in our DFT code, 7 runs (156 atoms): 39 to 74 s each on one H100.", "the molecule H₂ in each method, in our DFT code (2 atoms): 42 s on one H200."]}